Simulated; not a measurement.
{"series": "A free film of a compound in the phase rutile (P4₂/mnm) with (110) faces, 4 layers of cations thick, in a 2×1 cell, at its crystal's own lattice, with 1 × (O replaced by 2 F) on each face of the cell", "what_changes": "the compound", "about": "These values are gathered from the members' own records, and the series may have further members that aren't given here. A pair of members is compared in the methods that have both. The methods disagree on it if two put it in opposite orders, each by more than any stated margin, and it's otherwise too close to tell if one is within that margin. Signs are counted likewise. A percentage is null where the mean size is within the margin. Agreement between methods doesn't show that they're right.", "quantities": [{"quantity": "the mean surface energy of its two faces, against free HF and H2O at 0 K, in J/m²", "methods_and_checks": ["Single points, in VASP unless another code is named, on r²SCAN+rVV10 structures that the learned potential PET-MAD searched, at 0 K with static nuclei. One-shot HSE06 is HSE06's energy and levels on r²SCAN+rVV10's orbitals, without self-consistency. It hasn't been checked against measurements. A search with twice the effort, from another seed, found a lower form, by over 0.02 J/m², in 3 of 34 films with an ending or moved ions that keep their phase. The largest gain was 0.09 J/m², or 8% of their mean surface energy. The records give the forms so found, but a film with no such start may have missed as much."], "members": [{"member": "TiO2", "r²SCAN+rVV10": 0.168, "r²SCAN": -0.033, "PBEsol": -0.035, "LDA": 0.103, "one-shot HSE06": -0.091, "HSE06": -0.084}, {"member": "SnO2", "r²SCAN+rVV10": 0.693, "r²SCAN": 0.51, "PBEsol": 0.462, "LDA": 0.575, "one-shot HSE06": 0.481}, {"member": "GeO2", "r²SCAN+rVV10": 0.657, "r²SCAN": 0.433, "PBEsol": 0.391, "LDA": 0.536, "one-shot HSE06": 0.394}], "agreement": {"margin": 0.02, "all methods": {"on_each_member's_sign": {"agree": 2, "disagree": 1}, "on_each_pair's_order": {"agree": 3, "disagree": 0}}, "r²SCAN against r²SCAN+rVV10": {"on_each_member's_sign": {"agree": 2, "disagree": 1}, "on_each_pair's_order": {"agree": 3, "disagree": 0}, "mean_difference": -0.203, "mean_absolute_difference_as_percent_of_the_mean_size": 40.1, "mean_absolute_difference_in_changes_between_members_as_percent_of_their_mean_size": 7.8}, "PBEsol against r²SCAN+rVV10": {"on_each_member's_sign": {"agree": 2, "disagree": 1}, "on_each_pair's_order": {"agree": 3, "disagree": 0}, "mean_difference": -0.233, "mean_absolute_difference_as_percent_of_the_mean_size": 46.1, "mean_absolute_difference_in_changes_between_members_as_percent_of_their_mean_size": 12.0}, "LDA against r²SCAN+rVV10": {"on_each_member's_sign": {"agree": 3, "disagree": 0}, "on_each_pair's_order": {"agree": 3, "disagree": 0}, "mean_difference": -0.101, "mean_absolute_difference_as_percent_of_the_mean_size": 20.0, "mean_absolute_difference_in_changes_between_members_as_percent_of_their_mean_size": 10.7}, "one-shot HSE06 against r²SCAN+rVV10": {"on_each_member's_sign": {"agree": 2, "disagree": 1}, "on_each_pair's_order": {"agree": 3, "disagree": 0}, "mean_difference": -0.245, "mean_absolute_difference_as_percent_of_the_mean_size": 48.4, "mean_absolute_difference_in_changes_between_members_as_percent_of_their_mean_size": 9.7}}}, {"quantity": "the film's energy over the compound's usual crystal, against free HF and H2O at 0 K, in meV per cation", "methods_and_checks": ["Single points, in VASP unless another code is named, on r²SCAN+rVV10 structures that the learned potential PET-MAD searched, at 0 K with static nuclei. One-shot HSE06 is HSE06's energy and levels on r²SCAN+rVV10's orbitals, without self-consistency. It hasn't been checked against measurements. A search with twice the effort, from another seed, found a lower form, by over 0.02 J/m², in 3 of 34 films with an ending or moved ions that keep their phase. The largest gain was 0.09 J/m², or 8% of their mean surface energy. The records give the forms so found, but a film with no such start may have missed as much."], "members": [{"member": "TiO2", "r²SCAN+rVV10": 50.1, "r²SCAN": -9.8, "PBEsol": -10.5, "LDA": 30.8, "one-shot HSE06": -27.1, "HSE06": -25.1}, {"member": "SnO2", "r²SCAN+rVV10": 232.4, "r²SCAN": 171.1, "PBEsol": 154.9, "LDA": 192.7, "one-shot HSE06": 161.2}, {"member": "GeO2", "r²SCAN+rVV10": 183.7, "r²SCAN": 121.1, "PBEsol": 109.3, "LDA": 149.6, "one-shot HSE06": 110.0}], "agreement": {"margin": 3.0, "all methods": {"on_each_member's_sign": {"agree": 2, "disagree": 1}, "on_each_pair's_order": {"agree": 3, "disagree": 0}}, "r²SCAN against r²SCAN+rVV10": {"on_each_member's_sign": {"agree": 2, "disagree": 1}, "on_each_pair's_order": {"agree": 3, "disagree": 0}, "mean_difference": -61.3, "mean_absolute_difference_as_percent_of_the_mean_size": 39.4, "mean_absolute_difference_in_changes_between_members_as_percent_of_their_mean_size": 1.5}, "PBEsol against r²SCAN+rVV10": {"on_each_member's_sign": {"agree": 2, "disagree": 1}, "on_each_pair's_order": {"agree": 3, "disagree": 0}, "mean_difference": -70.8, "mean_absolute_difference_as_percent_of_the_mean_size": 45.6, "mean_absolute_difference_in_changes_between_members_as_percent_of_their_mean_size": 9.3}, "LDA against r²SCAN+rVV10": {"on_each_member's_sign": {"agree": 3, "disagree": 0}, "on_each_pair's_order": {"agree": 3, "disagree": 0}, "mean_difference": -31.0, "mean_absolute_difference_as_percent_of_the_mean_size": 20.0, "mean_absolute_difference_in_changes_between_members_as_percent_of_their_mean_size": 11.2}, "one-shot HSE06 against r²SCAN+rVV10": {"on_each_member's_sign": {"agree": 2, "disagree": 1}, "on_each_pair's_order": {"agree": 3, "disagree": 0}, "mean_difference": -74.0, "mean_absolute_difference_as_percent_of_the_mean_size": 47.6, "mean_absolute_difference_in_changes_between_members_as_percent_of_their_mean_size": 3.3}}}, {"quantity": "the film's gap, in eV", "methods_and_checks": ["Single points, in VASP unless another code is named, on r²SCAN+rVV10 structures that the learned potential PET-MAD searched, at 0 K with static nuclei. One-shot HSE06 is HSE06's energy and levels on r²SCAN+rVV10's orbitals, without self-consistency. The crystals' ionisation energies in HSE06, one-shot or self-consistent, against 9 from photoemission on oxides and GaN: 7% off on average (our mark is 10%), and 3 are too large in size; the changes between them are 71% off (mark 50%), and 24 of 27 go the right way. This missed our marks. A search with twice the effort, from another seed, found a lower form, by over 0.02 J/m², in 3 of 34 films with an ending or moved ions that keep their phase. The largest gain was 0.09 J/m², or 8% of their mean surface energy. The records give the forms so found, but a film with no such start may have missed as much. One-shot gaps are wider than self-consistent ones by 10% in TiO2, 32% in CeO2, and within 5% of them in our other compounds that had both."], "members": [{"member": "TiO2", "r²SCAN+rVV10": 2.47, "one-shot HSE06": 4.09, "HSE06": 3.66}, {"member": "SnO2", "r²SCAN+rVV10": 1.64, "one-shot HSE06": 2.7}, {"member": "GeO2", "r²SCAN+rVV10": 2.55, "one-shot HSE06": 3.75}], "agreement": {"margin": 0.05, "all methods": {"on_each_member's_sign": {"agree": 3, "disagree": 0}, "on_each_pair's_order": {"agree": 2, "disagree": 1}}, "one-shot HSE06 against r²SCAN+rVV10": {"on_each_member's_sign": {"agree": 3, "disagree": 0}, "on_each_pair's_order": {"agree": 2, "disagree": 1}, "mean_difference": 1.29, "mean_absolute_difference_as_percent_of_the_mean_size": 58.3, "mean_absolute_difference_in_changes_between_members_as_percent_of_their_mean_size": 61.5}}}, {"quantity": "the crystal's ionisation energy through the film's faces, as their mean, in eV", "methods_and_checks": ["Single points, in VASP unless another code is named, on r²SCAN+rVV10 structures that the learned potential PET-MAD searched, at 0 K with static nuclei. One-shot HSE06 is HSE06's energy and levels on r²SCAN+rVV10's orbitals, without self-consistency. The crystals' ionisation energies in HSE06, one-shot or self-consistent, against 9 from photoemission on oxides and GaN: 7% off on average (our mark is 10%), and 3 are too large in size; the changes between them are 71% off (mark 50%), and 24 of 27 go the right way. This missed our marks. A search with twice the effort, from another seed, found a lower form, by over 0.02 J/m², in 3 of 34 films with an ending or moved ions that keep their phase. The largest gain was 0.09 J/m², or 8% of their mean surface energy. The records give the forms so found, but a film with no such start may have missed as much. One-shot gaps are wider than self-consistent ones by 10% in TiO2, 32% in CeO2, and within 5% of them in our other compounds that had both."], "members": [{"member": "TiO2", "r²SCAN+rVV10": 8.08, "one-shot HSE06": 8.75, "HSE06": 8.85}, {"member": "SnO2", "r²SCAN+rVV10": 9.12, "one-shot HSE06": 9.99}, {"member": "GeO2", "r²SCAN+rVV10": 9.12, "one-shot HSE06": 10.02}], "agreement": {"margin": 0.05, "all methods": {"on_each_member's_sign": {"agree": 3, "disagree": 0}, "on_each_pair's_order": {"agree": 2, "disagree": 0, "too_close_to_tell": 1}}, "one-shot HSE06 against r²SCAN+rVV10": {"on_each_member's_sign": {"agree": 3, "disagree": 0}, "on_each_pair's_order": {"agree": 2, "disagree": 0, "too_close_to_tell": 1}, "mean_difference": 0.813, "mean_absolute_difference_as_percent_of_the_mean_size": 9.3, "mean_absolute_difference_in_changes_between_members_as_percent_of_their_mean_size": 22.1}}}, {"quantity": "the energy of the change from the bare film, against free HF and H2O at 0 K, in eV for each (O replaced by 2 F)", "methods_and_checks": ["Single points, in VASP unless another code is named, on r²SCAN+rVV10 structures that the learned potential PET-MAD searched, at 0 K with static nuclei. One-shot HSE06 is HSE06's energy and levels on r²SCAN+rVV10's orbitals, without self-consistency. It hasn't been checked against measurements. A search with twice the effort, from another seed, found a lower form, by over 0.02 J/m², in 3 of 34 films with an ending or moved ions that keep their phase. The largest gain was 0.09 J/m², or 8% of their mean surface energy. The records give the forms so found, but a film with no such start may have missed as much."], "members": [{"member": "TiO2", "r²SCAN+rVV10": -1.59, "r²SCAN": -1.505, "PBEsol": -1.334, "LDA": -1.593, "one-shot HSE06": -1.322, "HSE06": -1.341}, {"member": "SnO2", "r²SCAN+rVV10": -2.207, "r²SCAN": -2.129, "PBEsol": -1.81, "LDA": -2.07, "one-shot HSE06": -1.971}, {"member": "GeO2", "r²SCAN+rVV10": -1.71, "r²SCAN": -1.617, "PBEsol": -1.359, "LDA": -1.656, "one-shot HSE06": -1.415}], "agreement": {"margin": 0.03, "all methods": {"on_each_member's_sign": {"agree": 3, "disagree": 0}, "on_each_pair's_order": {"agree": 2, "disagree": 0, "too_close_to_tell": 1}}, "r²SCAN against r²SCAN+rVV10": {"on_each_member's_sign": {"agree": 3, "disagree": 0}, "on_each_pair's_order": {"agree": 3, "disagree": 0}, "mean_difference": 0.0853, "mean_absolute_difference_as_percent_of_the_mean_size": 4.6, "mean_absolute_difference_in_changes_between_members_as_percent_of_their_mean_size": 2.4}, "PBEsol against r²SCAN+rVV10": {"on_each_member's_sign": {"agree": 3, "disagree": 0}, "on_each_pair's_order": {"agree": 2, "disagree": 0, "too_close_to_tell": 1}, "mean_difference": 0.335, "mean_absolute_difference_as_percent_of_the_mean_size": 18.2, "mean_absolute_difference_in_changes_between_members_as_percent_of_their_mean_size": 22.9}, "LDA against r²SCAN+rVV10": {"on_each_member's_sign": {"agree": 3, "disagree": 0}, "on_each_pair's_order": {"agree": 3, "disagree": 0}, "mean_difference": 0.0627, "mean_absolute_difference_as_percent_of_the_mean_size": 3.5, "mean_absolute_difference_in_changes_between_members_as_percent_of_their_mean_size": 22.7}, "one-shot HSE06 against r²SCAN+rVV10": {"on_each_member's_sign": {"agree": 3, "disagree": 0}, "on_each_pair's_order": {"agree": 3, "disagree": 0}, "mean_difference": 0.266, "mean_absolute_difference_as_percent_of_the_mean_size": 14.5, "mean_absolute_difference_in_changes_between_members_as_percent_of_their_mean_size": 9.6}}}, {"quantity": "the mean surface stress, in N/m", "methods_and_checks": ["Single points, in VASP unless another code is named, on r²SCAN+rVV10 structures that the learned potential PET-MAD searched, at 0 K with static nuclei. One-shot HSE06 is HSE06's energy and levels on r²SCAN+rVV10's orbitals, without self-consistency. It hasn't been checked against measurements. A search with twice the effort, from another seed, found a lower form, by over 0.02 J/m², in 3 of 34 films with an ending or moved ions that keep their phase. The largest gain was 0.09 J/m², or 8% of their mean surface energy. The records give the forms so found, but a film with no such start may have missed as much."], "members": [{"member": "TiO2", "r²SCAN+rVV10": 1.28}, {"member": "SnO2", "r²SCAN+rVV10": 0.75}, {"member": "GeO2", "r²SCAN+rVV10": 1.35}]}]}